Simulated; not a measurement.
{"material": "amorphous Al₀.₇Ta₀.₃O₁.₃₁N₀.₃₃ on GaN", "family": "amorphous insulators on GaN and silicon carbide", "design": {"channel": "GaN", "host": "Al", "guest": "Ta", "share": 0.3, "nitrogen": 0.2}, "what": "one periodic stack of amorphous Al₀.₇Ta₀.₃O₁.₃₁N₀.₃₃ and GaN(0001), with two interfaces", "formula": "Al33Ga120Ta14H18N137O68", "method": "Quenched from the melt with the learned potential PET-MAD, and partly relaxed in r²SCAN with the channel's inner planes held. The barriers use this stack's line-up, HSE06 edges for the channel, and dielectric-dependent PBE0 edges for the vibrating glass. The channel is two mirrored halves, whose backs are capped with hydrogen and face each other across a gap.", "check_against_measurements": {"summary": "Barriers for holes were compared with 18 photoemission values from three groups, mostly of simple oxides on GaN. A change of insulator within one group's values was 0.63 eV off, against 1.03 eV for predicting no change, but among the metal oxides alone it was hardly better than predicting no change. Barriers for electrons failed the same check (1.6 eV off, no better than no change), and oxynitrides, the interface's own dipole and the other properties are unchecked.", "properties": {"barrier for holes": {"bar": "missed, with an error in a change of 0.63 eV, where 0.5 was allowed and predicting no change gives 1.03", "least_change_taken_as_resolved": "0.65 eV"}}, "failed": {"barrier for electrons": "an error in a change of 1.63 eV, against a bar of 0.50 and 1.60 for predicting no change"}}, "known_limit": "Against 12 measured cases on GaN and SiC, ten of this method's conduction edges were within about 0.8 eV, as often high as low. MgO's was about 3 eV too low, and that of an oxide of Al and Ti 1.5 eV too high. So a change in the barrier for electrons between insulators was no better than predicting none.", "caveats": ["By our own rule, a cell is partly crystallised if its cations' strongest Bragg peak is over half a perfect crystal's. Glassy ones have 0.15 to 0.4 of it, and some lie between.", "The hybrid's gaps of these glasses can miss those of real films by about 2 eV either way. Silica's is 9.9 eV against a measured 8.9 (Afanas'ev and Stesmans, 2000), and MgO's barriers on GaN are 2.3 eV for holes and 0.1 for electrons, against a measured 1.2 and 2.8 (Supardan and colleagues, 2019)."], "against_photoemission": "This very pair wasn't compared. In the check's Al₂O₃ on GaN, the insulator's conduction edge over the channel's valence edge is 0.13 eV above the median of 3 series of measurements (whose values span 0.8 eV), and the barrier for holes is within 0.1 eV of the median of 2 series of measurements (whose values span 0.8 eV). Nitrogen moves the valence edge, and this design may miss by another amount.", "quench_ps": 13.8, "partly_crystallised": false, "strongest_bragg_peak_of_the_cations": 0.217, "barriers_ev": {"electrons": 1.936, "holes": 0.335}, "r2scan_gap_at_one_k_point_ev": 1.331, "largest_force_left_ev_angstrom": 0.122, "structure_from_learned_potential": {"lattice_angstrom": [[9.567, 5.524, 0.0], [-9.567, 5.524, 0.0], [0.0, 0.0, 46.093]], "sites_fractional": [["Ga", 0.0066, 0.5075, 0.6106], ["Ga", 0.1661, 0.8324, 0.6074], ["Ga", 0.0048, 0.9988, 0.6093], ["Ga", 0.173, 0.335, 0.6073], ["Ga", 0.3334, 0.6668, 0.6084], ["Ga", 0.341, 0.1748, 0.6101], ["Ga", 0.5027, 0.5037, 0.6063], ["Ga", 0.6678, 0.831, 0.6108], ["Ga", 0.5073, 0.9999, 0.6087], ["Ga", 0.673, 0.3355, 0.6065], ["Ga", 0.8334, 0.6706, 0.6096], ["Ga", 0.8449, 0.1675, 0.6087], ["N", 0.1687, 0.668, 0.5942], ["N", 0.3386, 0.0034, 0.597], ["N", 0.1722, 0.1664, 0.5947], ["N", 0.3346, 0.5023, 0.5939], ["N", 0.5026, 0.833, 0.5955], ["N", 0.5062, 0.3366, 0.594], ["N", 0.6691, 0.6704, 0.5941], ["N", 0.8353, 0.9976, 0.5959], ["N", 0.6744, 0.1661, 0.5946], ["N", 0.838, 0.5054, 0.5955], ["N", 0.0003, 0.8335, 0.5939], ["N", 0.0065, 0.3382, 0.5951], ["Ga", 0.1664, 0.6661, 0.5522], ["Ga", 0.3341, 0.0008, 0.5531], ["Ga", 0.1673, 0.1661, 0.5524], ["Ga", 0.3331, 0.5003, 0.5518], ["Ga", 0.5007, 0.833, 0.5527], ["Ga", 0.5005, 0.3334, 0.5519], ["Ga", 0.6677, 0.6679, 0.5522], ["Ga", 0.8333, 0.9992, 0.553], ["Ga", 0.6679, 0.1662, 0.5522], ["Ga", 0.8347, 0.5017, 0.5528], ["Ga", 0.9994, 0.8332, 0.5522], ["Ga", 0.0008, 0.3344, 0.5526], ["N", 0.0, 0.5, 0.5385], ["N", 0.1667, 0.8333, 0.5385], ["N", 0.0, 0.0, 0.5385], ["N", 0.1667, 0.3333, 0.5385], ["N", 0.3333, 0.6667, 0.5385], ["N", 0.3333, 0.1667, 0.5385], ["N", 0.5, 0.5, 0.5385], ["N", 0.6667, 0.8333, 0.5385], ["N", 0.5, 0.0, 0.5385], ["N", 0.6667, 0.3333, 0.5385], ["N", 0.8333, 0.6667, 0.5385], ["N", 0.8333, 0.1667, 0.5385], ["Ga", 0.0, 0.5, 0.496], ["Ga", 0.1667, 0.8333, 0.496], ["Ga", 0.0, 0.0, 0.496], ["Ga", 0.1667, 0.3333, 0.496], ["Ga", 0.3333, 0.6667, 0.496], ["Ga", 0.3333, 0.1667, 0.496], ["Ga", 0.5, 0.5, 0.496], ["Ga", 0.6667, 0.8333, 0.496], ["Ga", 0.5, 0.0, 0.496], ["Ga", 0.6667, 0.3333, 0.496], ["Ga", 0.8333, 0.6667, 0.496], ["Ga", 0.8333, 0.1667, 0.496], ["N", 0.1667, 0.6667, 0.4821], ["N", 0.3333, 1.0, 0.4821], ["N", 0.1667, 0.1667, 0.4821], ["N", 0.3333, 0.5, 0.4821], ["N", 0.5, 0.8333, 0.4821], ["N", 0.5, 0.3333, 0.4821], ["N", 0.6667, 0.6667, 0.4821], ["N", 0.8333, 1.0, 0.4821], ["N", 0.6667, 0.1667, 0.4821], ["N", 0.8333, 0.5, 0.4821], ["N", 0.0, 0.8333, 0.4821], ["N", 1.0, 0.3333, 0.4821], ["Ga", 0.1667, 0.6667, 0.4397], ["Ga", 0.3333, 1.0, 0.4397], ["Ga", 0.1667, 0.1667, 0.4397], ["Ga", 0.3333, 0.5, 0.4397], ["Ga", 0.5, 0.8333, 0.4397], ["Ga", 0.5, 0.3333, 0.4397], ["Ga", 0.6667, 0.6667, 0.4397], ["Ga", 0.8333, 1.0, 0.4397], ["Ga", 0.6667, 0.1667, 0.4397], ["Ga", 0.8333, 0.5, 0.4397], ["Ga", 0.0, 0.8333, 0.4397], ["Ga", 1.0, 0.3333, 0.4397], ["N", 0.0, 0.5, 0.4258], ["N", 0.1667, 0.8333, 0.4258], ["N", 0.0, 0.0, 0.4258], ["N", 0.1667, 0.3333, 0.4258], ["N", 0.3333, 0.6667, 0.4258], ["N", 0.3333, 0.1667, 0.4258], ["N", 0.5, 0.5, 0.4258], ["N", 0.6667, 0.8333, 0.4258], ["N", 0.5, 0.0, 0.4258], ["N", 0.6667, 0.3333, 0.4258], ["N", 0.8333, 0.6667, 0.4258], ["N", 0.8333, 0.1667, 0.4258], ["Ga", 0.0, 0.5, 0.3833], ["Ga", 0.1667, 0.8333, 0.3833], ["Ga", 0.0, 0.0, 0.3833], ["Ga", 0.1667, 0.3333, 0.3833], ["Ga", 0.3333, 0.6667, 0.3833], ["Ga", 0.3333, 0.1667, 0.3833], ["Ga", 0.5, 0.5, 0.3833], ["Ga", 0.6667, 0.8333, 0.3833], ["Ga", 0.5, 0.0, 0.3833], ["Ga", 0.6667, 0.3333, 0.3833], ["Ga", 0.8333, 0.6667, 0.3833], ["Ga", 0.8333, 0.1667, 0.3833], ["N", 0.1667, 0.6667, 0.3694], ["N", 0.3333, 1.0, 0.3694], ["N", 0.1667, 0.1667, 0.3694], ["N", 0.3333, 0.5, 0.3694], ["N", 0.5, 0.8333, 0.3694], ["N", 0.5, 0.3333, 0.3694], ["N", 0.6667, 0.6667, 0.3694], ["N", 0.8333, 1.0, 0.3694], ["N", 0.6667, 0.1667, 0.3694], ["N", 0.8333, 0.5, 0.3694], ["N", 0.0, 0.8333, 0.3694], ["N", 1.0, 0.3333, 0.3694], ["H", 0.3333, 1.0, 0.3473], ["H", 0.1667, 0.1667, 0.3473], ["H", 0.3333, 0.5, 0.3473], ["H", 0.5, 0.8333, 0.3473], ["H", 0.6667, 0.6667, 0.3473], ["H", 0.6667, 0.1667, 0.3473], ["H", 0.8333, 0.5, 0.3473], ["H", 0.0, 0.8333, 0.3473], ["H", 1.0, 0.3333, 0.3473], ["Ga", 0.9992, 0.5034, 0.0017], ["Ga", 0.1732, 0.8266, 0.9993], ["Ga", 0.9978, 0.9942, 0.0031], ["Ga", 0.1592, 0.3235, 0.0002], ["Ga", 0.3251, 0.659, 0.9978], ["Ga", 0.3254, 0.1605, 0.0015], ["Ga", 0.4938, 0.4969, 0.0032], ["Ga", 0.6626, 0.8345, 0.9999], ["Ga", 0.4932, 0.0022, 0.0002], ["Ga", 0.6665, 0.3349, 0.9991], ["Ga", 0.8286, 0.6646, 0.0006], ["Ga", 0.8293, 0.1642, 0.9977], ["N", 0.1681, 0.6628, 0.0153], ["N", 0.3297, 0.9985, 0.0154], ["N", 0.1617, 0.1625, 0.0155], ["N", 0.325, 0.4937, 0.0139], ["N", 0.4933, 0.8306, 0.0117], ["N", 0.4967, 0.3283, 0.0133], ["N", 0.6613, 0.6675, 0.0146], ["N", 0.8303, 0.9989, 0.0141], ["N", 0.6657, 0.1684, 0.0133], ["N", 0.8276, 0.4992, 0.0148], ["N", 0.0021, 0.8264, 0.0131], ["N", 0.9955, 0.3303, 0.0125], ["Ga", 0.1676, 0.6666, 0.0568], ["Ga", 0.3329, 0.9995, 0.0569], ["Ga", 0.1666, 0.1667, 0.0573], ["Ga", 0.3315, 0.4997, 0.0564], ["Ga", 0.4986, 0.8325, 0.0555], ["Ga", 0.5002, 0.332, 0.0564], ["Ga", 0.6666, 0.6676, 0.0568], ["Ga", 0.8325, 0.0005, 0.0564], ["Ga", 0.6671, 0.1674, 0.0558], ["Ga", 0.8323, 0.4998, 0.0567], ["Ga", 0.001, 0.8317, 0.0562], ["Ga", 0.9991, 0.3325, 0.0558], ["N", 0.0, 0.5, 0.0702], ["N", 0.1667, 0.8333, 0.0702], ["N", 0.0, 0.0, 0.0702], ["N", 0.1667, 0.3333, 0.0702], ["N", 0.3333, 0.6667, 0.0702], ["N", 0.3333, 0.1667, 0.0702], ["N", 0.5, 0.5, 0.0702], ["N", 0.6667, 0.8333, 0.0702], ["N", 0.5, 0.0, 0.0702], ["N", 0.6667, 0.3333, 0.0702], ["N", 0.8333, 0.6667, 0.0702], ["N", 0.8333, 0.1667, 0.0702], ["Ga", 0.0, 0.5, 0.1127], ["Ga", 0.1667, 0.8333, 0.1127], ["Ga", 0.0, 0.0, 0.1127], ["Ga", 0.1667, 0.3333, 0.1127], ["Ga", 0.3333, 0.6667, 0.1127], ["Ga", 0.3333, 0.1667, 0.1127], ["Ga", 0.5, 0.5, 0.1127], ["Ga", 0.6667, 0.8333, 0.1127], ["Ga", 0.5, 0.0, 0.1127], ["Ga", 0.6667, 0.3333, 0.1127], ["Ga", 0.8333, 0.6667, 0.1127], ["Ga", 0.8333, 0.1667, 0.1127], ["N", 0.1667, 0.6667, 0.1266], ["N", 0.3333, 1.0, 0.1266], ["N", 0.1667, 0.1667, 0.1266], ["N", 0.3333, 0.5, 0.1266], ["N", 0.5, 0.8333, 0.1266], ["N", 0.5, 0.3333, 0.1266], ["N", 0.6667, 0.6667, 0.1266], ["N", 0.8333, 1.0, 0.1266], ["N", 0.6667, 0.1667, 0.1266], ["N", 0.8333, 0.5, 0.1266], ["N", 0.0, 0.8333, 0.1266], ["N", 1.0, 0.3333, 0.1266], ["Ga", 0.1667, 0.6667, 0.169], ["Ga", 0.3333, 1.0, 0.169], ["Ga", 0.1667, 0.1667, 0.169], ["Ga", 0.3333, 0.5, 0.169], ["Ga", 0.5, 0.8333, 0.169], ["Ga", 0.5, 0.3333, 0.169], ["Ga", 0.6667, 0.6667, 0.169], ["Ga", 0.8333, 1.0, 0.169], ["Ga", 0.6667, 0.1667, 0.169], ["Ga", 0.8333, 0.5, 0.169], ["Ga", 0.0, 0.8333, 0.169], ["Ga", 1.0, 0.3333, 0.169], ["N", 0.0, 0.5, 0.1829], ["N", 0.1667, 0.8333, 0.1829], ["N", 0.0, 0.0, 0.1829], ["N", 0.1667, 0.3333, 0.1829], ["N", 0.3333, 0.6667, 0.1829], ["N", 0.3333, 0.1667, 0.1829], ["N", 0.5, 0.5, 0.1829], ["N", 0.6667, 0.8333, 0.1829], ["N", 0.5, 0.0, 0.1829], ["N", 0.6667, 0.3333, 0.1829], ["N", 0.8333, 0.6667, 0.1829], ["N", 0.8333, 0.1667, 0.1829], ["Ga", 0.0, 0.5, 0.2254], ["Ga", 0.1667, 0.8333, 0.2254], ["Ga", 0.0, 0.0, 0.2254], ["Ga", 0.1667, 0.3333, 0.2254], ["Ga", 0.3333, 0.6667, 0.2254], ["Ga", 0.3333, 0.1667, 0.2254], ["Ga", 0.5, 0.5, 0.2254], ["Ga", 0.6667, 0.8333, 0.2254], ["Ga", 0.5, 0.0, 0.2254], ["Ga", 0.6667, 0.3333, 0.2254], ["Ga", 0.8333, 0.6667, 0.2254], ["Ga", 0.8333, 0.1667, 0.2254], ["N", 0.1667, 0.6667, 0.2393], ["N", 0.3333, 1.0, 0.2393], ["N", 0.1667, 0.1667, 0.2393], ["N", 0.3333, 0.5, 0.2393], ["N", 0.5, 0.8333, 0.2393], ["N", 0.5, 0.3333, 0.2393], ["N", 0.6667, 0.6667, 0.2393], ["N", 0.8333, 1.0, 0.2393], ["N", 0.6667, 0.1667, 0.2393], ["N", 0.8333, 0.5, 0.2393], ["N", 0.0, 0.8333, 0.2393], ["N", 1.0, 0.3333, 0.2393], ["H", 0.3333, 1.0, 0.2614], ["H", 0.1667, 0.1667, 0.2614], ["H", 0.3333, 0.5, 0.2614], ["H", 0.5, 0.8333, 0.2614], ["H", 0.6667, 0.6667, 0.2614], ["H", 0.6667, 0.1667, 0.2614], ["H", 0.8333, 0.5, 0.2614], ["H", 0.0, 0.8333, 0.2614], ["H", 1.0, 0.3333, 0.2614], ["O", 0.1714, 0.2946, 0.9595], ["O", 0.8261, 0.33, 0.6974], ["O", 0.3365, 0.1127, 0.7455], ["O", 0.1967, 0.3133, 0.6473], ["Al", 0.3971, 0.5547, 0.7741], ["O", 0.5306, 0.0162, 0.6505], ["Al", 0.4469, 0.1545, 0.8697], ["O", 0.0228, 0.2621, 0.7041], ["N", 0.4511, 0.3139, 0.8601], ["O", 0.4802, 0.4827, 0.9627], ["Al", 0.5147, 0.974, 0.8283], ["O", 0.5412, 0.5836, 0.7531], ["Ta", 0.0622, 0.1676, 0.6714], ["O", 0.5228, 0.1612, 0.6984], ["Ta", 0.9867, 0.7303, 0.7736], ["O", 0.7021, 0.0781, 0.9095], ["O", 0.64, 0.8115, 0.6514], ["O", 0.9236, 0.2035, 0.8737], ["Ta", 0.3338, 0.0156, 0.9357], ["Al", 0.5246, 0.8533, 0.7392], ["O", 0.1956, 0.6867, 0.8324], ["O", 0.4555, 0.1362, 0.9084], ["N", 0.011, 0.998, 0.6504], ["N", 0.6322, 0.3852, 0.7446], ["N", 0.2042, 0.8475, 0.9128], ["O", 0.8711, 0.825, 0.9115], ["O", 0.5126, 0.0468, 0.9607], ["O", 0.6836, 0.8706, 0.9585], ["Al", 0.8753, 0.1936, 0.9191], ["N", 0.0509, 0.8198, 0.8101], ["Al", 0.5217, 0.1719, 0.6614], ["O", 0.6984, 0.3978, 0.9583], ["Al", 0.3856, 0.3752, 0.6716], ["N", 0.469, 0.8065, 0.7009], ["O", 0.7004, 0.2501, 0.7892], ["Al", 0.6364, 0.5139, 0.9457], ["O", 0.7416, 0.0182, 0.6969], ["O", 0.3982, 0.2185, 0.6495], ["O", 0.9604, 0.0943, 0.917], ["O", 0.9871, 0.9803, 0.963], ["N", 0.1519, 0.6, 0.714], ["Al", 0.8477, 0.3281, 0.659], ["O", 0.9004, 0.5481, 0.8058], ["O", 0.9837, 0.4884, 0.6501], ["O", 0.181, 0.0631, 0.9131], ["O", 0.551, 0.074, 0.8604], ["O", 0.6041, 0.4413, 0.8074], ["Al", 0.7849, 0.8948, 0.7168], ["N", 0.5727, 0.0419, 0.7493], ["Al", 0.9182, 0.8265, 0.8347], ["Al", 0.6475, 0.6403, 0.6677], ["Al", 0.9909, 0.32, 0.8451], ["O", 0.888, 0.1943, 0.6498], ["O", 0.3299, 0.4165, 0.9101], ["Al", 0.6172, 0.5371, 0.7253], ["O", 0.9218, 0.5323, 0.7521], ["O", 0.9927, 0.9717, 0.8605], ["Ta", 0.7286, 0.4291, 0.7833], ["N", 0.8849, 0.2136, 0.7511], ["Al", 0.1644, 0.3718, 0.8035], ["O", 0.8025, 0.1524, 0.958], ["Al", 0.3194, 0.4523, 0.945], ["Al", 0.4587, 0.4459, 0.8854], ["Al", 0.013, 0.5064, 0.8927], ["Al", 0.58, 0.9559, 0.8837], ["Ta", 0.7312, 0.0878, 0.7745], ["O", 0.3424, 0.4077, 0.8015], ["N", 0.7061, 0.8923, 0.7532], ["Al", 0.0098, 0.6172, 0.8369], ["O", 0.6669, 0.9946, 0.8118], ["Ta", 0.6085, 0.752, 0.8393], ["O", 0.2784, 0.1156, 0.9625], ["Al", 0.6853, 0.7438, 0.777], ["Al", 0.0746, 0.2968, 0.7441], ["Ta", 0.0144, 0.8336, 0.6723], ["Ta", 0.8078, 0.6578, 0.8913], ["Al", 0.8288, 0.851, 0.947], ["O", 0.5549, 0.4609, 0.6912], ["N", 0.1899, 0.4542, 0.7666], ["O", 0.0011, 0.5539, 0.9646], ["O", 0.7479, 0.6971, 0.8553], ["Ta", 0.2834, 0.726, 0.9259], ["O", 0.264, 0.8343, 0.9644], ["O", 0.498, 0.5181, 0.6455], ["O", 0.1663, 0.7284, 0.7733], ["N", 0.9256, 0.6692, 0.6988], ["Ta", 0.3086, 0.6395, 0.687], ["O", 0.1156, 0.7978, 0.6459], ["Al", 0.1101, 0.1244, 0.94], ["O", 0.6841, 0.3018, 0.6466], ["O", 0.1777, 0.442, 0.8399], ["Ta", 0.9529, 0.5308, 0.7118], ["N", 0.9899, 0.728, 0.8654], ["O", 0.2275, 0.2044, 0.6931], ["O", 0.7797, 0.6777, 0.9612], ["O", 0.1712, 0.9374, 0.6964], ["O", 0.5305, 0.686, 0.8007], ["O", 0.4666, 0.814, 0.8506], ["O", 0.9528, 0.4547, 0.8568], ["O", 0.8121, 0.6923, 0.6493], ["Ta", 0.1582, 0.0538, 0.7275], ["Ta", 0.5249, 0.1836, 0.7374], ["Al", 0.6272, 0.9952, 0.9429], ["O", 0.8963, 0.5593, 0.9101], ["Al", 0.2262, 0.8248, 0.8077], ["N", 0.4681, 0.8577, 0.917], ["O", 0.3891, 0.9623, 0.8058], ["O", 0.9864, 0.2502, 0.8108], ["O", 0.279, 0.0044, 0.8593], ["O", 0.3901, 0.7104, 0.758], ["Al", 0.8671, 0.4542, 0.9418], ["Al", 0.8406, 0.1881, 0.7128], ["Al", 0.8955, 0.034, 0.8789], ["O", 0.7007, 0.717, 0.7044], ["O", 0.0507, 0.8901, 0.7505], ["O", 0.7888, 0.6599, 0.7687], ["O", 0.9648, 0.9844, 0.7056], ["O", 0.9388, 0.3711, 0.9199], ["N", 0.2061, 0.6046, 0.8928], ["N", 0.6286, 0.5309, 0.9071], ["Al", 0.2905, 0.6144, 0.8554], ["O", 0.712, 0.9122, 0.8702], ["O", 0.3342, 0.4895, 0.6915], ["Ta", 0.1284, 0.9154, 0.8828], ["O", 0.3037, 0.6009, 0.9576], ["Al", 0.4597, 0.4184, 0.8292], ["N", 0.4665, 0.5753, 0.855], ["Al", 0.2076, 0.6187, 0.7531], ["Al", 0.5918, 0.9175, 0.6726], ["O", 0.3078, 0.6694, 0.6476], ["O", 0.1284, 0.1764, 0.75], ["O", 0.7842, 0.8229, 0.8115]]}, "structure_after_r2scan": {"lattice_angstrom": [[9.567, 5.524, 0.0], [-9.567, 5.524, 0.0], [0.0, 0.0, 46.093]], "sites_fractional": [["Ga", 0.006, 0.5072, 0.6098], ["Ga", 0.1645, 0.832, 0.6079], ["Ga", 0.0042, 0.9992, 0.6094], ["Ga", 0.172, 0.3345, 0.6073], ["Ga", 0.3321, 0.6669, 0.6082], ["Ga", 0.3408, 0.1744, 0.6106], ["Ga", 0.5016, 0.5036, 0.6061], ["Ga", 0.6663, 0.8309, 0.6105], ["Ga", 0.506, 0.0007, 0.6093], ["Ga", 0.672, 0.3357, 0.6069], ["Ga", 0.8324, 0.6711, 0.6098], ["Ga", 0.8435, 0.1676, 0.6086], ["N", 0.168, 0.6689, 0.594], ["N", 0.3373, 0.0029, 0.5971], ["N", 0.1725, 0.1668, 0.5948], ["N", 0.3331, 0.5022, 0.5938], ["N", 0.5014, 0.8339, 0.5955], ["N", 0.5054, 0.3365, 0.5941], ["N", 0.6682, 0.6704, 0.594], ["N", 0.8344, 0.998, 0.5959], ["N", 0.6733, 0.1662, 0.5947], ["N", 0.8368, 0.5055, 0.5954], ["N", 0.9993, 0.8336, 0.594], ["N", 0.0057, 0.3374, 0.5948], ["Ga", 0.1663, 0.6665, 0.5522], ["Ga", 0.3339, 0.0007, 0.5534], ["Ga", 0.1675, 0.1661, 0.5526], ["Ga", 0.3328, 0.5004, 0.5519], ["Ga", 0.5006, 0.8334, 0.5529], ["Ga", 0.5004, 0.3334, 0.5521], ["Ga", 0.6677, 0.668, 0.5523], ["Ga", 0.8332, 0.9993, 0.5531], ["Ga", 0.6677, 0.1662, 0.5524], ["Ga", 0.8344, 0.5018, 0.5529], ["Ga", 0.9992, 0.8332, 0.5524], ["Ga", 0.0008, 0.3343, 0.5526], ["N", 0.0, 0.5, 0.5385], ["N", 0.1667, 0.8333, 0.5385], ["N", 0.0, 0.0, 0.5385], ["N", 0.1667, 0.3333, 0.5385], ["N", 0.3333, 0.6667, 0.5385], ["N", 0.3333, 0.1667, 0.5385], ["N", 0.5, 0.5, 0.5385], ["N", 0.6667, 0.8333, 0.5385], ["N", 0.5, 0.0, 0.5385], ["N", 0.6667, 0.3333, 0.5385], ["N", 0.8333, 0.6667, 0.5385], ["N", 0.8333, 0.1667, 0.5385], ["Ga", 0.0, 0.5, 0.496], ["Ga", 0.1667, 0.8333, 0.496], ["Ga", 0.0, 0.0, 0.496], ["Ga", 0.1667, 0.3333, 0.496], ["Ga", 0.3333, 0.6667, 0.496], ["Ga", 0.3333, 0.1667, 0.496], ["Ga", 0.5, 0.5, 0.496], ["Ga", 0.6667, 0.8333, 0.496], ["Ga", 0.5, 0.0, 0.496], ["Ga", 0.6667, 0.3333, 0.496], ["Ga", 0.8333, 0.6667, 0.496], ["Ga", 0.8333, 0.1667, 0.496], ["N", 0.1667, 0.6667, 0.4821], ["N", 0.3333, 1.0, 0.4821], ["N", 0.1667, 0.1667, 0.4821], ["N", 0.3333, 0.5, 0.4821], ["N", 0.5, 0.8333, 0.4821], ["N", 0.5, 0.3333, 0.4821], ["N", 0.6667, 0.6667, 0.4821], ["N", 0.8333, 1.0, 0.4821], ["N", 0.6667, 0.1667, 0.4821], ["N", 0.8333, 0.5, 0.4821], ["N", 0.0, 0.8333, 0.4821], ["N", 1.0, 0.3333, 0.4821], ["Ga", 0.1667, 0.6667, 0.4397], ["Ga", 0.3333, 1.0, 0.4397], ["Ga", 0.1667, 0.1667, 0.4397], ["Ga", 0.3333, 0.5, 0.4397], ["Ga", 0.5, 0.8333, 0.4397], ["Ga", 0.5, 0.3333, 0.4397], ["Ga", 0.6667, 0.6667, 0.4397], ["Ga", 0.8333, 1.0, 0.4397], ["Ga", 0.6667, 0.1667, 0.4397], ["Ga", 0.8333, 0.5, 0.4397], ["Ga", 0.0, 0.8333, 0.4397], ["Ga", 1.0, 0.3333, 0.4397], ["N", 0.0, 0.5, 0.4258], ["N", 0.1667, 0.8333, 0.4258], ["N", 0.0, 0.0, 0.4258], ["N", 0.1667, 0.3333, 0.4258], ["N", 0.3333, 0.6667, 0.4258], ["N", 0.3333, 0.1667, 0.4258], ["N", 0.5, 0.5, 0.4258], ["N", 0.6667, 0.8333, 0.4258], ["N", 0.5, 0.0, 0.4258], ["N", 0.6667, 0.3333, 0.4258], ["N", 0.8333, 0.6667, 0.4258], ["N", 0.8333, 0.1667, 0.4258], ["Ga", 0.0, 0.5, 0.3833], ["Ga", 0.1667, 0.8333, 0.3833], ["Ga", 0.0, 0.0, 0.3833], ["Ga", 0.1667, 0.3333, 0.3833], ["Ga", 0.3333, 0.6667, 0.3833], ["Ga", 0.3333, 0.1667, 0.3833], ["Ga", 0.5, 0.5, 0.3833], ["Ga", 0.6667, 0.8333, 0.3833], ["Ga", 0.5, 0.0, 0.3833], ["Ga", 0.6667, 0.3333, 0.3833], ["Ga", 0.8333, 0.6667, 0.3833], ["Ga", 0.8333, 0.1667, 0.3833], ["N", 0.1667, 0.6667, 0.3694], ["N", 0.3333, 1.0, 0.3694], ["N", 0.1667, 0.1667, 0.3694], ["N", 0.3333, 0.5, 0.3694], ["N", 0.5, 0.8333, 0.3694], ["N", 0.5, 0.3333, 0.3694], ["N", 0.6667, 0.6667, 0.3694], ["N", 0.8333, 1.0, 0.3694], ["N", 0.6667, 0.1667, 0.3694], ["N", 0.8333, 0.5, 0.3694], ["N", 0.0, 0.8333, 0.3694], ["N", 1.0, 0.3333, 0.3694], ["H", 0.3333, 1.0, 0.3473], ["H", 0.1667, 0.1667, 0.3473], ["H", 0.3333, 0.5, 0.3473], ["H", 0.5, 0.8333, 0.3473], ["H", 0.6667, 0.6667, 0.3473], ["H", 0.6667, 0.1667, 0.3473], ["H", 0.8333, 0.5, 0.3473], ["H", 0.0, 0.8333, 0.3473], ["H", 1.0, 0.3333, 0.3473], ["Ga", 0.9999, 0.5041, 0.0018], ["Ga", 0.1742, 0.8272, 0.999], ["Ga", 0.9987, 0.9952, 0.0029], ["Ga", 0.1598, 0.3246, 0.9999], ["Ga", 0.3261, 0.6597, 0.9976], ["Ga", 0.3261, 0.1614, 0.0011], ["Ga", 0.4947, 0.4978, 0.0027], ["Ga", 0.6635, 0.8358, 0.9995], ["Ga", 0.4938, 0.0033, 0.9999], ["Ga", 0.6673, 0.3356, 0.999], ["Ga", 0.8294, 0.6655, 0.0001], ["Ga", 0.8299, 0.1654, 0.9974], ["N", 0.1696, 0.6639, 0.0153], ["N", 0.3303, 0.9994, 0.0152], ["N", 0.1625, 0.1635, 0.0153], ["N", 0.326, 0.4945, 0.0138], ["N", 0.4942, 0.8316, 0.0116], ["N", 0.4975, 0.3294, 0.0132], ["N", 0.6622, 0.6684, 0.0143], ["N", 0.8311, 0.9999, 0.014], ["N", 0.6664, 0.1691, 0.0133], ["N", 0.8283, 0.5004, 0.0148], ["N", 0.0026, 0.827, 0.0129], ["N", 0.9963, 0.3309, 0.0126], ["Ga", 0.1678, 0.6669, 0.0567], ["Ga", 0.333, 0.9997, 0.0567], ["Ga", 0.1666, 0.1669, 0.0571], ["Ga", 0.3316, 0.4997, 0.0562], ["Ga", 0.4987, 0.8327, 0.0553], ["Ga", 0.5003, 0.3321, 0.0561], ["Ga", 0.6666, 0.6677, 0.0565], ["Ga", 0.8325, 0.0006, 0.0562], ["Ga", 0.6672, 0.1675, 0.0557], ["Ga", 0.8323, 0.5, 0.0566], ["Ga", 0.001, 0.8316, 0.056], ["Ga", 0.9991, 0.3324, 0.0556], ["N", 0.0, 0.5, 0.0702], ["N", 0.1667, 0.8333, 0.0702], ["N", 0.0, 0.0, 0.0702], ["N", 0.1667, 0.3333, 0.0702], ["N", 0.3333, 0.6667, 0.0702], ["N", 0.3333, 0.1667, 0.0702], ["N", 0.5, 0.5, 0.0702], ["N", 0.6667, 0.8333, 0.0702], ["N", 0.5, 0.0, 0.0702], ["N", 0.6667, 0.3333, 0.0702], ["N", 0.8333, 0.6667, 0.0702], ["N", 0.8333, 0.1667, 0.0702], ["Ga", 0.0, 0.5, 0.1127], ["Ga", 0.1667, 0.8333, 0.1127], ["Ga", 0.0, 0.0, 0.1127], ["Ga", 0.1667, 0.3333, 0.1127], ["Ga", 0.3333, 0.6667, 0.1127], ["Ga", 0.3333, 0.1667, 0.1127], ["Ga", 0.5, 0.5, 0.1127], ["Ga", 0.6667, 0.8333, 0.1127], ["Ga", 0.5, 0.0, 0.1127], ["Ga", 0.6667, 0.3333, 0.1127], ["Ga", 0.8333, 0.6667, 0.1127], ["Ga", 0.8333, 0.1667, 0.1127], ["N", 0.1667, 0.6667, 0.1266], ["N", 0.3333, 1.0, 0.1266], ["N", 0.1667, 0.1667, 0.1266], ["N", 0.3333, 0.5, 0.1266], ["N", 0.5, 0.8333, 0.1266], ["N", 0.5, 0.3333, 0.1266], ["N", 0.6667, 0.6667, 0.1266], ["N", 0.8333, 1.0, 0.1266], ["N", 0.6667, 0.1667, 0.1266], ["N", 0.8333, 0.5, 0.1266], ["N", 0.0, 0.8333, 0.1266], ["N", 1.0, 0.3333, 0.1266], ["Ga", 0.1667, 0.6667, 0.169], ["Ga", 0.3333, 1.0, 0.169], ["Ga", 0.1667, 0.1667, 0.169], ["Ga", 0.3333, 0.5, 0.169], ["Ga", 0.5, 0.8333, 0.169], ["Ga", 0.5, 0.3333, 0.169], ["Ga", 0.6667, 0.6667, 0.169], ["Ga", 0.8333, 1.0, 0.169], ["Ga", 0.6667, 0.1667, 0.169], ["Ga", 0.8333, 0.5, 0.169], ["Ga", 0.0, 0.8333, 0.169], ["Ga", 1.0, 0.3333, 0.169], ["N", 0.0, 0.5, 0.1829], ["N", 0.1667, 0.8333, 0.1829], ["N", 0.0, 0.0, 0.1829], ["N", 0.1667, 0.3333, 0.1829], ["N", 0.3333, 0.6667, 0.1829], ["N", 0.3333, 0.1667, 0.1829], ["N", 0.5, 0.5, 0.1829], ["N", 0.6667, 0.8333, 0.1829], ["N", 0.5, 0.0, 0.1829], ["N", 0.6667, 0.3333, 0.1829], ["N", 0.8333, 0.6667, 0.1829], ["N", 0.8333, 0.1667, 0.1829], ["Ga", 0.0, 0.5, 0.2254], ["Ga", 0.1667, 0.8333, 0.2254], ["Ga", 0.0, 0.0, 0.2254], ["Ga", 0.1667, 0.3333, 0.2254], ["Ga", 0.3333, 0.6667, 0.2254], ["Ga", 0.3333, 0.1667, 0.2254], ["Ga", 0.5, 0.5, 0.2254], ["Ga", 0.6667, 0.8333, 0.2254], ["Ga", 0.5, 0.0, 0.2254], ["Ga", 0.6667, 0.3333, 0.2254], ["Ga", 0.8333, 0.6667, 0.2254], ["Ga", 0.8333, 0.1667, 0.2254], ["N", 0.1667, 0.6667, 0.2393], ["N", 0.3333, 1.0, 0.2393], ["N", 0.1667, 0.1667, 0.2393], ["N", 0.3333, 0.5, 0.2393], ["N", 0.5, 0.8333, 0.2393], ["N", 0.5, 0.3333, 0.2393], ["N", 0.6667, 0.6667, 0.2393], ["N", 0.8333, 1.0, 0.2393], ["N", 0.6667, 0.1667, 0.2393], ["N", 0.8333, 0.5, 0.2393], ["N", 0.0, 0.8333, 0.2393], ["N", 1.0, 0.3333, 0.2393], ["H", 0.3333, 1.0, 0.2614], ["H", 0.1667, 0.1667, 0.2614], ["H", 0.3333, 0.5, 0.2614], ["H", 0.5, 0.8333, 0.2614], ["H", 0.6667, 0.6667, 0.2614], ["H", 0.6667, 0.1667, 0.2614], ["H", 0.8333, 0.5, 0.2614], ["H", 0.0, 0.8333, 0.2614], ["H", 1.0, 0.3333, 0.2614], ["O", 0.1713, 0.2969, 0.9593], ["O", 0.8279, 0.3322, 0.6969], ["O", 0.344, 0.1261, 0.745], ["O", 0.1957, 0.313, 0.6472], ["Al", 0.392, 0.5547, 0.7739], ["O", 0.5306, 0.0195, 0.651], ["Al", 0.444, 0.1529, 0.8693], ["O", 0.0186, 0.2593, 0.7049], ["N", 0.4492, 0.3115, 0.8593], ["O", 0.4808, 0.4833, 0.9623], ["Al", 0.511, 0.9731, 0.8278], ["O", 0.5384, 0.587, 0.7529], ["Ta", 0.0591, 0.169, 0.6717], ["O", 0.534, 0.1741, 0.7004], ["Ta", 0.9863, 0.736, 0.7734], ["O", 0.7033, 0.0819, 0.9092], ["O", 0.6367, 0.8124, 0.6509], ["O", 0.9265, 0.2055, 0.8746], ["Ta", 0.3332, 0.0177, 0.9355], ["Al", 0.5144, 0.8469, 0.7379], ["O", 0.1916, 0.6913, 0.8324], ["O", 0.4541, 0.1352, 0.908], ["N", 0.0093, 1.0, 0.6504], ["N", 0.6391, 0.401, 0.7425], ["N", 0.206, 0.8512, 0.9127], ["O", 0.8689, 0.827, 0.9112], ["O", 0.5126, 0.0487, 0.9605], ["O", 0.6848, 0.8739, 0.9583], ["Al", 0.8787, 0.1981, 0.9177], ["N", 0.0475, 0.8238, 0.8101], ["Al", 0.524, 0.1764, 0.6632], ["O", 0.6998, 0.3996, 0.9584], ["Al", 0.3815, 0.3773, 0.6716], ["N", 0.4628, 0.8029, 0.6997], ["O", 0.6689, 0.2447, 0.7815], ["Al", 0.6373, 0.5149, 0.9453], ["O", 0.739, 0.0181, 0.6964], ["O", 0.3988, 0.2183, 0.6498], ["O", 0.9592, 0.0936, 0.9174], ["O", 0.9884, 0.9811, 0.963], ["N", 0.1444, 0.6004, 0.7142], ["Al", 0.85, 0.3316, 0.6589], ["O", 0.8948, 0.5485, 0.8059], ["O", 0.987, 0.4891, 0.6491], ["O", 0.1799, 0.063, 0.9131], ["O", 0.548, 0.0722, 0.8601], ["O", 0.602, 0.4487, 0.8062], ["Al", 0.7839, 0.8968, 0.7162], ["N", 0.5609, 0.0297, 0.7475], ["Al", 0.9144, 0.8274, 0.8346], ["Al", 0.6433, 0.6416, 0.6674], ["Al", 0.9963, 0.3249, 0.8462], ["O", 0.8893, 0.1966, 0.6496], ["O", 0.3291, 0.4141, 0.9097], ["Al", 0.6156, 0.5431, 0.7245], ["O", 0.9232, 0.5377, 0.7532], ["O", 0.9906, 0.9725, 0.8602], ["Ta", 0.7258, 0.4368, 0.7817], ["N", 0.8751, 0.2117, 0.751], ["Al", 0.1652, 0.3758, 0.8044], ["O", 0.8032, 0.1568, 0.9578], ["Al", 0.3201, 0.4534, 0.9445], ["Al", 0.4583, 0.4425, 0.885], ["Al", 0.0144, 0.5148, 0.893], ["Al", 0.5815, 0.9594, 0.8837], ["Ta", 0.7189, 0.0721, 0.7719], ["O", 0.3406, 0.4092, 0.8011], ["N", 0.7005, 0.8902, 0.7525], ["Al", 0.0049, 0.6166, 0.8368], ["O", 0.6646, 0.0045, 0.8108], ["Ta", 0.6053, 0.7483, 0.8395], ["O", 0.2787, 0.1203, 0.9622], ["Al", 0.6789, 0.7413, 0.777], ["Al", 0.066, 0.2947, 0.7455], ["Ta", 0.0124, 0.8366, 0.6731], ["Ta", 0.8072, 0.6584, 0.8916], ["Al", 0.8298, 0.854, 0.9467], ["O", 0.551, 0.4665, 0.6906], ["N", 0.1834, 0.4538, 0.7671], ["O", 0.0029, 0.5524, 0.9647], ["O", 0.7502, 0.6988, 0.8552], ["Ta", 0.2877, 0.7301, 0.926], ["O", 0.2647, 0.8352, 0.9641], ["O", 0.4938, 0.5192, 0.645], ["O", 0.164, 0.7318, 0.7737], ["N", 0.9221, 0.6707, 0.6991], ["Ta", 0.2997, 0.6383, 0.6866], ["O", 0.1104, 0.7993, 0.646], ["Al", 0.1114, 0.126, 0.9402], ["O", 0.6852, 0.3037, 0.6468], ["O", 0.1821, 0.4515, 0.8403], ["Ta", 0.9455, 0.5304, 0.7129], ["N", 0.9886, 0.728, 0.8657], ["O", 0.2265, 0.2071, 0.6932], ["O", 0.7803, 0.6796, 0.9608], ["O", 0.1719, 0.9423, 0.6962], ["O", 0.5255, 0.6879, 0.8006], ["O", 0.4623, 0.8109, 0.8499], ["O", 0.9539, 0.4573, 0.8574], ["O", 0.8085, 0.6941, 0.6491], ["Ta", 0.1628, 0.0604, 0.7276], ["Ta", 0.5339, 0.1919, 0.7401], ["Al", 0.6302, 0.0011, 0.9428], ["O", 0.8986, 0.5654, 0.9113], ["Al", 0.2222, 0.8294, 0.808], ["N", 0.4713, 0.8614, 0.9167], ["O", 0.3859, 0.965, 0.8058], ["O", 0.9915, 0.2528, 0.8124], ["O", 0.2754, 0.003, 0.859], ["O", 0.383, 0.7068, 0.7573], ["Al", 0.8683, 0.4542, 0.9419], ["Al", 0.8365, 0.1882, 0.7124], ["Al", 0.8942, 0.0335, 0.8791], ["O", 0.699, 0.7203, 0.7039], ["O", 0.056, 0.8963, 0.7504], ["O", 0.7888, 0.666, 0.7683], ["O", 0.9644, 0.9855, 0.7054], ["O", 0.9402, 0.3749, 0.9193], ["N", 0.2084, 0.6116, 0.8929], ["N", 0.6284, 0.528, 0.9065], ["Al", 0.2888, 0.625, 0.8551], ["O", 0.7101, 0.9138, 0.8698], ["O", 0.3269, 0.4897, 0.6914], ["Ta", 0.1262, 0.9163, 0.8827], ["O", 0.3078, 0.6035, 0.9574], ["Al", 0.4578, 0.4172, 0.8287], ["N", 0.4699, 0.5721, 0.8546], ["Al", 0.2, 0.6178, 0.7534], ["Al", 0.5881, 0.9166, 0.6724], ["O", 0.3038, 0.6706, 0.6472], ["O", 0.1234, 0.1761, 0.75], ["O", 0.7786, 0.8226, 0.8115]]}, "definitions": "The barrier for holes is the channel's valence edge less the insulator's, and that for electrons is the insulator's conduction edge less the channel's. By our own rule, the glass's valence edge passes over one filled level for every 20 anions, which in oxides usually puts it 0.2 to 0.7 eV under the highest, and with nitrogen can put it further. Its conduction edge passes over up to as many empty levels that are spread over fewer than ten atoms.", "run_times": ["r²SCAN and HSE06 on the channel's crystal (4 atoms): 11 s on 16 vCPUs (Intel Xeon).", "melt, quench and vibrations of the glass with PET-MAD, 6 runs (116 atoms): 1,038 to 3,293 s each on 4 vCPUs (AMD EPYC, Intel Xeon).", "r²SCAN relaxation of the glass in the DFT code, 6 runs (116 atoms): 190 to 523 s each on 16 vCPUs (Intel Xeon).", "levels of the glass in the DFT code, once with HSE06 and twice with dielectric-dependent PBE0, 6 runs (116 atoms): 250 to 415 s each on 16 vCPUs (Intel Xeon).", "melt and quench of the insulator on the channel with PET-MAD, 10 runs (300 atoms): 1,375 to 2,218 s each on 16 vCPUs (AMD EPYC).", "r²SCAN relaxation of the stack in the DFT code, 10 runs (390 atoms): 388 to 850 s each on 16 vCPUs (Intel Xeon)."]}